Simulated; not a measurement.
{"step": "SiCl* → Cl* + Si*", "face": "tetragonal MoSi₂(112)", "about": "Part of a network of reactions for the thermal atomic layer deposition of MoSi2 on itself. The slab was cut from the crystal at rev-vdW-DF2's lattice (a = 3.215, c = 7.867 Å), and is 8.3 Å thick, with its lowest 57% of atoms held and Si outermost. In rev-vdW-DF2 it had the lowest surface energy of 19 endings of 9 low-index faces that aren't polar, each in its smallest cell, at chemical potentials midway between those of the film's equilibria with its two neighbouring solids. In rev-vdW-DF2's tests of this slab with Cl, CO and an adatom, a finer k-mesh than the energies' moved an energy of adsorption by up to 0.02 eV (1.8%), a wider cell (where the site was the same) by 0.03 eV (2.3%), and more held layers by 0.09 eV (7.4%), where the percentages are of those energies' mean size. Its outer atoms shift off their symmetric places, in patterns that lie within 0.02 eV a cell of one another. The film is taken to be this form of the crystal, though it may grow in another, or be amorphous.", "method": "Plane-wave PAW DFT in our DFT code. rev-vdW-DF2 made the structures and vibrations, from starts that learned potentials proposed, and r²SCAN+rVV10, optB88-vdW and RPBE are single points on those structures. optB88-vdW is close kin to rev-vdW-DF2, so their agreement shows little, and RPBE has no dispersion, so it binds large fragments too weakly. A star marks what is adsorbed. Each fragment is alone in its cell on a clean face, where a film that grows is crowded and rough. Energies are electronic, with no zero-point energy unless they say so. The slab is Mo24Si60, with its lowest 48 atoms held, in a cell of 1.24 nm² by 25 Å, with a dipole correction. Its k-mesh is 2×2 shifted for structures and 3×3 for energies, which are extrapolated from a Gaussian smearing of 0.2 eV. Each energy had a search for lower electronic states. rev-vdW-DF2's also tested for a magnet, and the other methods have spin only where it found one. Wavenumbers are with the slab held still, so by the reduced mass the stretch of a bond to one of its atoms is too low, by up to about half where that atom is much the lighter. Reactants and products are each at their lowest found, and apart, from runs that aren't among those timed here. Atoms count as bonded within 1.22 times the sum of their covalent radii plus 0.1 Å, and hollows of different stacking aren't told apart.", "search": "The learned potential PET-MAD began 18 scans and 40 guesses with the bonds half made, and refined the lowest, which it also tried at 24 other places. Another learned potential climbed from 32 copies of the lowest tops. DFT tried 3 of the lowest paths, and a lower one may exist. Moves between sites and conformers are taken to be faster than the step. One calculator jumped between all these structures, which is the likely cause of any warning on its trajectory's energy.", "known_errors": ["Against 15 barriers of small molecules on Ru, Rh, Ir and NiAl, derived from measurements (three are those of functionals that match molecular beams, one of them RPBE), the mean absolute error was 0.41 eV (46% of the mean size) in rev-vdW-DF2, 0.50 (55%) in r²SCAN+rVV10, 0.35 (39%) in optB88-vdW and 0.16 (18%) in RPBE. On average rev-vdW-DF2 put the 7 from the gas 0.56 eV (77%) too low, the 5 splittings on the surface 0.29 eV (31%) too low and the 3 recombinations 0.28 eV (22%) too high. In rev-vdW-DF2, 29 differences between them of over 0.2 eV (0.87 on average) were 58% off, and 86% had the right sign. So rev-vdW-DF2 missed our pass mark (0.2 eV and 25%, with differences under 50% off and 85% right in sign). RPBE met it. Trends between faces are barely tested. No measured case had a halogen, a precursor or a large ligand, or was on Mo or a silicide.", "A random 162 steps were searched again on PET-MAD alone, about three times as hard and from another seed. In rev-vdW-DF2 its top was over 0.1 eV lower (about 14% of a typical barrier) in 24, and that much higher in 11. Only 10 of the lower ones were converged saddles that lead to the products, and those were at most 0.5 eV lower.", "As a test of the program alone, VASP made r²SCAN+rVV10 single points on the same structures for 1099 steps of smaller fragments without spin. Its barriers differed from our DFT code's by a mean 0.004 eV (0.6% of their mean size), and by at most 0.03."], "outcome": "The top is a saddle that was converged on DFT's forces, with a negative curvature along its mode. DFT relaxations from its two sides gave the structures before and after it. Those could stop at 0.05 eV/Å, so either may be a shelf and no true minimum. The saddle's mode hardly changes the reacting Si–Cl distance, so it's mainly another motion, such as a turn, a slide or an approach to the slab.", "top_above_the_reactants_eV": {"rev-vdW-DF2": 0.3, "r²SCAN+rVV10": 0.52, "optB88-vdW": 0.23, "RPBE": 0.35, "range": "0.29 eV, 83% of their mean size (0.29 eV without RPBE)"}, "reaction_energy_eV": {"rev-vdW-DF2": -0.59, "r²SCAN+rVV10": -0.56, "optB88-vdW": -0.61, "RPBE": -0.62, "range": "0.06 eV, 10% of their mean size (0.05 eV without RPBE)", "signs": "agree"}, "rates": {"about": "By transition-state theory, at kT/h over the highest in free energy of the top and the two sides, with no tunnelling, diffusion or count of equivalent paths. Where two fragments meet, a constant is per site, and is to be multiplied by both coverages. The adsorbate's atoms vibrate harmonically on a rigid slab, with imaginary modes and those under 50 cm⁻¹ raised to that, which understates the entropy of what is loosely bound.", "°C": [200, 300, 400], "forward": {"rev-vdW-DF2_zero_point_change_to_the_top_eV": -0.02, "rev-vdW-DF2_prefactor_over_the_top_at_300_°C_per_s": "3.4e+12", "log10_rate_constant_per_s": {"rev-vdW-DF2": [9.5, 10.1, 10.4], "r²SCAN+rVV10": [7.2, 8.1, 8.8], "optB88-vdW": [10.3, 10.7, 11.0], "RPBE": [9.0, 9.6, 10.1], "range": [3.1, 2.6, 2.2], "range_without_RPBE": [3.1, 2.6, 2.2]}}, "backward": {"rev-vdW-DF2_zero_point_change_to_the_top_eV": -0.01, "rev-vdW-DF2_prefactor_over_the_top_at_300_°C_per_s": "2.7e+12", "log10_rate_constant_per_s": {"rev-vdW-DF2": [3.0, 4.7, 5.8], "r²SCAN+rVV10": [1.0, 3.0, 4.4], "optB88-vdW": [3.6, 5.1, 6.2], "RPBE": [2.2, 4.0, 5.2], "range": [2.6, 2.1, 1.8], "range_without_RPBE": [2.6, 2.1, 1.8]}}}, "in_rev-vdW-DF2": {"apart": {"SiCl*": "Si to 1 Mo and 4 Si", "Cl*": "Cl to 1 Si", "Si*": "Si to 1 Mo and 4 Si"}, "along_the_path": {"before": {"eV_against_the_top_on_the_structures_mesh": 0.0, "parting_Si1–Cl2_Å": 2.18, "bonded": "Si to 1 Mo and 2 Si"}, "top": {"eV_against_the_top_on_the_structures_mesh": 0.0, "parting_Si1–Cl2_Å": 2.22, "bonded": "Si to 1 Mo and 2 Si"}, "after": {"eV_against_the_top_on_the_structures_mesh": -0.85, "parting_Si1–Cl2_Å": 4.24, "bonded": "Si to 1 Mo and 4 Si; Cl to 1 Si"}}, "at_the_top": {"bonds_to_the_slab_Å": {"Si1–Si(s)": [2.43, 2.52], "Si1–Mo(s)": [2.9]}, "own_bonds_Å": {"Si1–Cl2": 2.22}, "bader_charge_e": -0.16, "bader_charges_e": {"Si1": 0.55, "Cl2": -0.71}, "work_function_eV": {"clean": 4.58, "with_it": 4.92}, "d_band_centre_of_the_bonded_atoms_when_clean_eV": -0.28, "largest_move_of_a_slab_atom_Å": 0.2, "wavenumbers_cm-1": "25 66 111 193 245 349", "structure_Å": "Si1 0.00 0.00 1.34; Cl2 1.88 0.04 2.52; Mo(s) 1.30 -0.40 -1.23; Si(s) 0.42 1.86 -0.31; Si(s) -0.11 -2.09 0.09"}}, "doubts": ["Some of these results are doubtful; see the notes after them."], "notes_on_the_results": {"doubts": ["SiCl* moves distant atoms of the slab by up to 0.44 Å, so its energy may include a change of the face itself.", "On a rigid slab the saddle has no imaginary mode, so its lowest one is left out of the rates."]}, "run_times": ["a search for a fragment's poses with the learned potential PET-MAD (86 atoms): 157 s on 16 vCPUs (AMD EPYC).", "a search for a step's saddles with the learned potential PET-MAD (86 atoms): 561 s on 16 vCPUs (AMD EPYC).", "rev-vdW-DF2 search for a saddle and its ends in our DFT code, with the learned potential PET-MAD choosing the steps, 2 runs (86 atoms): 130 to 659 s each on 16 vCPUs (AMD EPYC).", "rev-vdW-DF2 relaxation of a slab in our DFT code (84 atoms): 23 s on 16 vCPUs (AMD EPYC).", "rev-vdW-DF2 single point on a slab in our DFT code, with a search for lower electronic states, 3 runs (84 to 86 atoms): 16 to 187 s each on 16 vCPUs (AMD EPYC).", "r²SCAN+rVV10 single point on a slab in our DFT code, with a search for lower electronic states, 2 runs (84 to 86 atoms): 92 to 140 s each on 16 vCPUs (AMD EPYC).", "optB88-vdW single point on a slab in our DFT code, with a search for lower electronic states, 2 runs (84 to 86 atoms): 29 to 48 s each on 16 vCPUs (AMD EPYC).", "RPBE single point on a slab in our DFT code, with a search for lower electronic states, 2 runs (84 to 86 atoms): 28 to 41 s each on 16 vCPUs (AMD EPYC).", "searches for saddles and their ends with a learned potential, and not DFT (86 atoms): 24 s on one shared H100.", "rev-vdW-DF2 force constants of an adsorbate by finite differences in our DFT code (86 atoms): 186 s on 16 vCPUs (AMD EPYC)."]}